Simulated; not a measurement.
{"formula": "CuAuBe4", "space_group": "F-43m", "property": "relaxed structure and formation energy", "method": {"name": "r²SCAN", "program": "our DFT code", "known_error": "On alloys and other crystals with few anions or none in our tests, it missed measured formation enthalpies by 0.05 eV per atom and volumes by 1.5% on average. Its competing phases and elements may have used any of our builds. Put on one zero, their energies agreed within 0.13 meV per atom in nine of ten, but about one magnetic run in fifty ended in another state."}, "notes": ["A learned potential took the relaxation's first steps, and DFT finished it. No distortion of lower symmetry was looked for, except any that an order of spins or orbitals brings, so the crystal may be unstable against one.", "The values with spin–orbit coupling rest on a further run, with no atom moved. All the others leave it out. In our tests on six compounds, our DFT code and VASP differed by 0.01 eV per atom on average in the coupling's effect on the formation energy.", "The hull is built from a list of measured and predicted phases of these elements, in the same method. Most of those were relaxed by a learned potential and then loosely by DFT, which in a few left the potential's cell as it was.", "In our tests the cohesive energies of 22 transition metals missed by 0.4 eV per atom on average, and a compound carries its elements' errors in proportion.", "The states at the Fermi level are averaged over about 0.1 eV.", "The formation energy is relative to fcc Cu, fcc Au and hcp Be.", "Our list of phases has no other structure of this formula, so none was compared."], "values": {"formation_energy_eV_per_atom": -0.179, "energy_above_hull_meV_per_atom": 0, "cohesive_energy_eV_per_atom": 3.93, "band_gap_eV": 0.0, "states_at_fermi_level_per_eV_per_atom": 0.13, "unenhanced_sommerfeld_coefficient_mJ_per_K2_per_mol_of_atoms": 0.3, "density_g_per_cm3": 8.37, "volume_Å3_per_atom": 9.81, "magnetic_order": "none", "formation_energy_with_spin_orbit_eV_per_atom": -0.195, "band_gap_with_spin_orbit_eV": 0.0, "states_at_fermi_level_with_spin_orbit_per_eV_per_atom": 0.13, "dimensions_of_bonding": 3, "is_polar": false, "nearest_neighbours_Å": {"Be–Be": 2.18, "Au–Be": 2.56, "Cu–Be": 2.56}, "neighbours": {"Cu": "12 Be at 2.56 Å and 4 Au at 2.67 Å", "Au": "12 Be at 2.56 Å and 4 Cu at 2.67 Å", "Be": "6 Be (3 at 2.18 and 3 at 2.19 Å), 3 Cu at 2.56 Å and 3 Au at 2.56 Å [icosahedron]"}, "lowest_mixture_of_other_formulas": [{"formula": "CuBe2", "space_group": "Fd-3m", "share_of_atoms": 0.5, "formation_energy_eV_per_atom": -0.149, "structure_is_from": "the Materials Project"}, {"formula": "AuBe3", "space_group": "R3m", "share_of_atoms": 0.333, "formation_energy_eV_per_atom": -0.125, "structure_is_by_analogy": true}, {"formula": "AuBe", "space_group": "P2_13", "share_of_atoms": 0.167, "formation_energy_eV_per_atom": -0.131, "structure_is_from": "the Materials Project"}], "energy_above_that_mixture_meV_per_atom": -41}, "structure": {"cell": {"a": 6.174}, "sites": [["Cu", "4a", 0, 0, 0], ["Au", "4c", 0.25, 0.25, 0.25], ["Be", "16e", 0.6254, 0.6254, 0.6254]], "relaxed_in": "r²SCAN", "before_relaxation": {"source": "a calculated one from the Alexandria database", "space_group": "F-43m", "cell": {"a": 6.213}, "sites": [["Cu", "4a", 0, 0, 0], ["Au", "4c", 0.25, 0.25, 0.25], ["Be", "16e", 0.6253, 0.6253, 0.6253]]}}, "notes_on_the_results": {"notes": ["The relaxed crystal is itself among the listed phases, one from Alexandria.", "No lower state came from starting with parallel spins.", "Its electrons could fill whole bands, but these overlap the next by at least 1.90 eV."]}, "run_times": {"relaxation_and_ground_state": ["The learned potential PET-MAD, first guess at the structure, which DFT may not use (6 atoms): 16 s on 4 vCPUs (AMD EPYC).", "Our DFT code, r²SCAN single point, 5 runs (6 atoms): from 4 s (6×6×6 k-mesh, spin-polarised) to 7 s (8×8×8 k-mesh, spin-polarised, light settings) on 4 vCPUs (Intel Xeon), summing to 30 s.", "Our DFT code, r²SCAN relaxation (6 atoms, 9×9×9 k-mesh, 4 steps): 7 s on 4 vCPUs (Intel Xeon).", "Our DFT code, r²SCAN single point with band energies (6 atoms, 9×9×9 k-mesh, bands at 132 k-points): 10 s on 4 vCPUs (Intel Xeon).", "Our DFT code, r²SCAN single point with density of states (6 atoms, 7×7×7 k-mesh, 14×14×14 k-mesh for the density of states): 10 s on 4 vCPUs (Intel Xeon).", "Our DFT code, r²SCAN+SOC single point with density of states (6 atoms, 7×7×7 k-mesh, 14×14×14 k-mesh for the density of states): 7 s on 16 vCPUs (Intel Xeon).", "Together these used 6.7 vCPU-minutes."]}}